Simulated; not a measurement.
{"material": "amorphous SiO₂/largely crystalline HfO₂ with an oxide layer of 75% In and 25% Ta", "family": "dipole layers between amorphous silica and largely crystalline hafnia", "design": {"dopant": "Ta", "codopant": "In", "share": 75}, "added_cations_1e14_per_cm2": {"In": 5.44, "Ta": 1.81}, "method": "Learned potentials made this structure. NEP89 quenched the two films, and PET-MAD relaxed them, and then, with every mass set to 25 u, melted the middle of the stack at 5000 K, held it at 3200 K for 4.5 ps, cooled it to 1400 K in 9 ps and then to 100 K, and relaxed it. r²SCAN at 500 eV (PAW, Γ point, dipole correction) then relaxed it for up to 12 steps, towards 0.12 eV/Å. Atoms tagged 0 stayed where the potentials put them, and those tagged 2 moved as one body. The undoped stacks' and crystalline oxides' values were calculated beforehand in the DFT code, with the same PAW files. A threshold shift is the vacuum step of a blank, which is the same stack with a layer of HfO₂, less this stack's.", "check_against_measurements": "This method missed its check: for six elements, differences between mean shifts were 0.32 V off, where 0.25 was allowed and predicting no change gives 0.44. That supports a large change's direction, and not its size. The other quantities are unchecked. No measured shift was compared for In.", "limits": "There is no silicon channel, gate metal or fixed charge, and the layer was put at the interface by hand. The potentials have no explicit long-range electrostatics. PET-MAD's energies favour large dipoles more than r²SCAN's do, so it probably exaggerates differences between layers. The slab's free faces can set its gap. The melt's height is fixed by an assumed volume for each oxide, which the added thickness mostly repeats.", "note": "This is one small glass. Its step scatters from glass to glass by 0.6 to 1.2 V, depending on the layer, so only the mean of many is a prediction. A state's shares are as the DFT code divides it among the atoms, and another division would give other shares.", "zero_of_the_shifts": "The blank only adds HfO₂ to HfO₂, which should shift nothing, yet its vacuum step lies 0.26 ± 0.05 V from that of the stack with no layer, for an unknown cause. So the zero of these shifts is unsure by about that much, and those from the blank were mostly more negative than the measured ones. This layer's mean shift is negative from the blank and positive from the stack with no layer, so the calculation doesn't show which way it moves a threshold.", "threshold_shift_of_all_cells_V": {"mean": -0.159, "standard_error": 0.066, "cells": 127, "mean_from_the_stack_with_no_layer": 0.106}, "r2SCAN": {"vacuum_step_hafnia_less_silica_eV": -0.351, "slab_gap_eV": 2.179, "highest_filled_state_shares": {"Si": 0.0, "O": 0.94, "Hf": 0.05, "Ta": 0.0, "In": 0.0}, "lowest_empty_state_shares": {"Si": 0.05, "O": 0.5, "Hf": 0.0, "Ta": 0.05, "In": 0.4}, "threshold_shift_V": -1.481, "largest_force_left_eV_per_angstrom": 0.096, "dopants": {"In": {"effective_coordination_number": 4.67, "oxygen_bond_angstrom": 2.125, "share_of_its_oxygens_on_Si": 0.55, "share_of_its_oxygens_on_Hf": 0.32}, "Ta": {"effective_coordination_number": 4.01, "oxygen_bond_angstrom": 1.866, "share_of_its_oxygens_on_Si": 0.5, "share_of_its_oxygens_on_Hf": 0.25}}, "Si_O_Si_bridges": 38, "oxygens_on_one_Si": 20, "O_O_bonds": 0}, "structure_from_the_learned_potentials": {"cell_angstrom": [10.5, 10.5, 29.0], "elements": "Si O O O O Si O Si O O O O O O O O Si O O O O Si Si O Si Si Si Si O O O O O O O O O Si O O O Si Si O O O Si O Si Si Si Si O O Si O O O O O O O Si Si O O Si Si O Si O O Hf O O O Hf O O Hf O Hf Hf Hf O O O Hf Hf Hf O O O O O O O O O O O Hf O Hf Hf O O O Hf Hf O Hf O Hf O O O O O Hf Hf O O O O O Hf O O O O Hf Hf O Hf O O O O O O O Hf Hf O O Ta O O O In Ta In In In O O O In O O In O O O O", "tags": "1111100110011010000000000111011101111111110010011001101101101011000000012121111111212112121212121221222211211111112122222122211122122111222212221111111111111111111111", "positions_angstrom": [[2.014, 8.813, 12.381], [5.28, 3.53, 9.754], [9.823, 9.056, 16.055], [8.531, 1.15, 18.272], [4.221, 0.184, 10.306], [8.188, 0.898, 6.694], [1.486, 5.811, 5.046], [2.679, 0.594, 10.724], [2.557, 5.385, 11.949], [5.612, 6.841, 7.042], [10.018, 4.666, 8.305], [8.1, 3.231, 10.089], [1.675, 2.374, 13.115], [2.063, 1.444, 7.666], [8.949, 8.938, 10.246], [3.98, 1.221, 5.717], [5.26, 0.381, 6.288], [0.76, 6.857, 7.361], [5.217, 0.581, 7.888], [10.128, 4.132, 5.798], [8.543, 2.496, 7.021], [6.962, 6.324, 7.841], [1.515, 7.2, 5.955], [6.756, 0.891, 5.882], [4.861, 9.972, 8.996], [1.589, 6.412, 11.023], [9.602, 2.598, 10.476], [10.039, 7.66, 16.845], [9.312, 0.175, 5.72], [6.486, 4.667, 11.75], [5.986, 7.467, 17.84], [7.213, 3.059, 13.687], [3.102, 7.544, 6.168], [0.436, 9.199, 12.214], [2.367, 7.847, 11.092], [2.742, 10.316, 12.19], [6.302, 9.436, 9.616], [0.099, 0.014, 16.225], [1.651, 10.314, 9.78], [10.321, 1.681, 9.265], [6.802, 5.542, 9.262], [5.447, 7.896, 16.35], [1.259, 4.335, 5.759], [4.125, 8.691, 8.303], [1.695, 5.692, 9.581], [7.865, 5.227, 6.975], [2.407, 1.551, 6.035], [0.003, 6.84, 11.302], [0.211, 2.836, 12.646], [0.943, 5.465, 8.182], [9.067, 4.085, 7.054], [7.809, 9.139, 9.045], [8.856, 7.426, 17.977], [0.387, 9.993, 7.585], [9.735, 8.303, 11.561], [9.628, 1.096, 15.501], [1.448, 0.438, 5.339], [9.648, 1.727, 11.913], [10.043, 3.506, 13.98], [7.754, 7.709, 8.273], [0.117, 3.724, 11.203], [8.077, 10.421, 8.04], [6.698, 4.191, 10.176], [5.948, 3.78, 13.022], [0.643, 8.482, 5.402], [5.111, 9.277, 5.963], [0.287, 9.986, 5.962], [4.492, 8.036, 6.846], [2.027, 2.975, 5.302], [0.948, 0.635, 8.586], [1.867, 4.512, 7.262], [2.478, 2.141, 10.58], [8.39, 9.681, 22.416], [0.396, 0.197, 17.84], [4.51, 9.674, 23.902], [8.723, 2.644, 20.316], [9.804, 0.824, 19.688], [3.264, 7.909, 18.43], [2.327, 4.93, 15.248], [7.326, 6.082, 18.645], [7.334, 0.227, 14.436], [4.833, 8.013, 19.812], [0.556, 0.919, 23.513], [2.087, 9.61, 18.622], [7.275, 0.932, 22.133], [0.611, 6.179, 20.057], [8.483, 4.414, 18.547], [5.807, 0.927, 23.526], [0.419, 4.486, 15.849], [3.147, 6.165, 22.422], [3.353, 6.093, 20.309], [1.701, 9.667, 23.94], [4.944, 2.633, 12.345], [4.51, 6.168, 23.904], [0.72, 9.558, 20.033], [1.702, 6.164, 23.941], [5.021, 4.685, 14.03], [6.955, 6.18, 23.954], [1.705, 2.666, 23.94], [0.797, 4.723, 17.964], [4.56, 4.424, 21.939], [0.558, 7.918, 23.517], [4.556, 0.922, 21.941], [0.557, 4.417, 23.516], [2.26, 2.77, 18.187], [6.938, 2.324, 16.292], [4.513, 2.676, 23.895], [3.844, 2.592, 16.491], [7.271, 2.623, 18.498], [2.088, 6.216, 18.731], [3.35, 4.599, 18.226], [4.709, 0.881, 19.816], [8.976, 3.852, 16.145], [10.041, 4.289, 19.777], [9.803, 0.931, 21.929], [5.747, 1.248, 18.185], [9.807, 7.926, 21.933], [4.56, 7.917, 21.944], [9.76, 9.681, 23.887], [5.806, 4.427, 23.528], [8.393, 6.18, 22.422], [4.277, 0.946, 14.467], [7.278, 7.929, 22.136], [6.956, 2.678, 23.948], [6.952, 9.678, 23.946], [8.556, 6.325, 20.296], [4.758, 4.396, 19.838], [3.349, 9.663, 20.29], [2.029, 0.917, 22.125], [9.761, 6.175, 23.895], [1.227, 2.694, 16.446], [8.391, 2.681, 22.418], [3.146, 9.668, 22.423], [3.052, 0.872, 18.404], [9.87, 7.969, 19.865], [8.713, 9.599, 20.271], [9.804, 4.429, 21.933], [2.033, 7.916, 22.132], [7.277, 4.434, 22.138], [2.029, 4.416, 22.127], [3.398, 2.774, 20.164], [9.763, 2.677, 23.889], [5.808, 7.924, 23.531], [3.145, 2.669, 22.418], [0.791, 7.858, 17.953], [0.652, 2.558, 19.471], [7.246, 9.026, 13.839], [5.987, 4.515, 17.982], [5.905, 6.187, 20.059], [8.616, 8.252, 12.756], [4.914, 0.528, 12.642], [8.39, 2.478, 15.108], [5.309, 0.882, 16.237], [2.422, 1.744, 14.948], [4.532, 4.535, 16.286], [10.308, 6.424, 15.891], [2.537, 8.043, 13.671], [5.831, 9.209, 12.665], [3.315, 6.181, 13.98], [5.972, 2.768, 20.087], [4.474, 6.654, 15.835], [3.638, 3.729, 10.986], [5.803, 9.664, 19.889], [6.728, 7.891, 15.252], [4.844, 9.359, 16.367], [1.556, 10.455, 15.563]]}, "structure_after_r2SCAN": {"cell_angstrom": [10.5, 10.5, 29.0], "elements": "Si O O O O Si O Si O O O O O O O O Si O O O O Si Si O Si Si Si Si O O O O O O O O O Si O O O Si Si O O O Si O Si Si Si Si O O Si O O O O O O O Si Si O O Si Si O Si O O Hf O O O Hf O O Hf O Hf Hf Hf O O O Hf Hf Hf O O O O O O O O O O O Hf O Hf Hf O O O Hf Hf O Hf O Hf O O O O O Hf Hf O O O O O Hf O O O O Hf Hf O Hf O O O O O O O Hf Hf O O Ta O O O In Ta In In In O O O In O O In O O O O", "tags": "1111100110011010000000000111011101111111110010011001101101101011000000012121111111212112121212121221222211211111112122222122211122122111222212221111111111111111111111", "positions_angstrom": [[1.887, 8.775, 12.377], [5.146, 3.545, 9.621], [9.431, 8.82, 15.777], [8.162, 0.96, 17.994], [4.191, 0.138, 10.314], [8.188, 0.898, 6.694], [1.486, 5.811, 5.046], [2.635, 0.529, 10.736], [2.438, 5.314, 11.911], [5.612, 6.841, 7.042], [10.018, 4.666, 8.305], [7.963, 3.193, 9.938], [1.423, 2.213, 12.958], [2.063, 1.444, 7.666], [8.936, 8.936, 10.204], [3.98, 1.221, 5.717], [5.26, 0.381, 6.288], [0.76, 6.857, 7.361], [5.217, 0.581, 7.888], [10.128, 4.132, 5.798], [8.543, 2.496, 7.021], [6.962, 6.324, 7.841], [1.515, 7.2, 5.955], [6.756, 0.891, 5.882], [4.861, 9.972, 8.996], [1.525, 6.384, 11.0], [9.453, 2.549, 10.344], [9.643, 7.433, 16.602], [9.312, 0.175, 5.72], [6.331, 4.613, 11.655], [5.637, 7.332, 17.675], [7.054, 3.016, 13.549], [3.102, 7.544, 6.168], [0.306, 9.146, 12.182], [2.29, 7.813, 11.09], [2.64, 10.239, 12.171], [6.303, 9.448, 9.614], [-0.256, -0.235, 15.95], [1.62, 10.266, 9.755], [10.262, 1.66, 9.178], [6.742, 5.542, 9.239], [5.138, 7.768, 16.182], [1.259, 4.335, 5.759], [4.125, 8.691, 8.303], [1.709, 5.674, 9.561], [7.865, 5.227, 6.975], [2.407, 1.551, 6.035], [-0.069, 6.782, 11.229], [-0.021, 2.725, 12.514], [0.943, 5.465, 8.182], [9.067, 4.085, 7.054], [7.799, 9.141, 9.031], [8.458, 7.206, 17.722], [0.387, 9.993, 7.585], [9.646, 8.23, 11.513], [9.277, 0.821, 15.189], [1.448, 0.438, 5.339], [9.408, 1.656, 11.752], [9.808, 3.396, 13.832], [7.754, 7.709, 8.273], [-0.048, 3.651, 11.1], [8.077, 10.421, 8.04], [6.572, 4.159, 10.085], [5.772, 3.694, 12.896], [0.643, 8.482, 5.402], [5.111, 9.277, 5.963], [0.287, 9.986, 5.962], [4.492, 8.036, 6.846], [2.027, 2.975, 5.302], [0.948, 0.635, 8.586], [1.867, 4.512, 7.262], [2.406, 2.068, 10.5], [7.949, 9.466, 22.173], [0.015, -0.03, 17.56], [4.068, 9.459, 23.659], [8.298, 2.418, 20.062], [9.4, 0.598, 19.43], [2.871, 7.684, 18.18], [2.069, 4.813, 15.149], [6.928, 5.883, 18.434], [6.949, 0.162, 13.947], [4.42, 7.796, 19.593], [0.114, 0.704, 23.27], [1.696, 9.385, 18.366], [6.834, 0.717, 21.89], [0.194, 5.974, 19.805], [8.095, 4.222, 18.338], [5.365, 0.712, 23.283], [0.134, 4.28, 15.631], [2.706, 5.95, 22.179], [2.931, 5.888, 20.072], [1.259, 9.452, 23.697], [4.872, 2.499, 12.18], [4.068, 5.954, 23.66], [0.31, 9.345, 19.768], [1.26, 5.949, 23.698], [4.773, 4.532, 13.874], [6.513, 5.966, 23.711], [1.263, 2.451, 23.696], [0.432, 4.471, 17.762], [4.118, 4.209, 21.695], [0.116, 7.702, 23.274], [4.114, 0.707, 21.698], [0.115, 4.202, 23.273], [1.874, 2.555, 17.992], [6.576, 2.114, 16.076], [4.071, 2.461, 23.652], [3.477, 2.383, 16.324], [6.903, 2.427, 18.329], [1.69, 6.003, 18.496], [2.968, 4.394, 18.003], [4.302, 0.649, 19.601], [8.724, 3.581, 16.049], [9.65, 4.076, 19.546], [9.361, 0.716, 21.686], [5.416, 1.016, 18.021], [9.365, 7.711, 21.69], [4.118, 7.702, 21.701], [9.318, 9.466, 23.644], [5.365, 4.212, 23.285], [7.951, 5.965, 22.179], [4.017, 0.796, 14.274], [6.836, 7.714, 21.893], [6.514, 2.463, 23.705], [6.511, 9.463, 23.702], [8.132, 6.137, 20.059], [4.356, 4.188, 19.621], [2.926, 9.443, 20.041], [1.587, 0.702, 21.882], [9.319, 5.96, 23.652], [0.892, 2.468, 16.2], [7.949, 2.466, 22.174], [2.704, 9.453, 22.18], [2.668, 0.643, 18.152], [9.457, 7.767, 19.63], [8.298, 9.387, 20.01], [9.363, 4.214, 21.689], [1.592, 7.701, 21.889], [6.836, 4.219, 21.894], [1.588, 4.202, 21.884], [2.973, 2.565, 19.914], [9.322, 2.462, 23.646], [5.367, 7.709, 23.288], [2.704, 2.454, 22.175], [0.394, 7.647, 17.69], [0.238, 2.327, 19.242], [7.034, 8.842, 13.658], [5.61, 4.304, 17.761], [5.488, 5.964, 19.838], [8.458, 8.094, 12.627], [5.027, 0.411, 12.614], [8.079, 2.28, 14.984], [4.896, 0.712, 16.108], [2.117, 1.482, 14.754], [4.169, 4.322, 16.097], [9.924, 6.189, 15.658], [2.311, 7.954, 13.667], [5.591, 8.875, 12.538], [3.09, 6.092, 13.896], [5.56, 2.574, 19.886], [4.262, 6.48, 15.648], [3.531, 3.665, 10.898], [5.385, 9.445, 19.7], [6.474, 7.839, 15.151], [4.448, 9.189, 16.185], [1.2, 10.195, 15.285]]}, "run_times": ["melt and quench of 2 cells with the learned potential PET-MAD, 64 runs (166 atoms): 2,047 to 6,101 s each on 4 vCPUs (AMD EPYC, Intel Xeon).", "r²SCAN relaxation, 128 runs (166 atoms): 127 to 1,337 s each on 16 vCPUs (AMD EPYC, Intel Xeon).", "HSE06 single point, 4 runs (166 atoms): 655 to 1,292 s each on 16 vCPUs (AMD EPYC, Intel Xeon)."]}